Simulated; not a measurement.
{"formula": "EuTe", "space_group": "Fm-3m", "property": "sound speeds, the Debye temperature, and rough estimates of the thermal conductivity", "method": {"name": "Christoffel's equation for sound, starting from the crystal as relaxed in vdW-DF3-opt2", "program": "VASP 6.6.1", "run_in": "vdW-DF3-opt2", "by_quantity": ["Debye temperature, longitudinal speed of sound, transverse speed of sound: vdW-DF3-opt2, from the elastic constants"], "in_general": "The elastic constants, from strained cells in the ground state's own method, give the speeds and the Debye temperature. Cahill's model gives the conductivity of a glass, and Slack's formula a rough one for the crystal, with no scattering calculated and the anharmonicity guessed from Poisson's ratio. In our test on 51 measured crystals, with r²SCAN's elastic constants, Slack's was typically off by a factor of 2.6, either way. The ground state's own program gives the stresses. Our own scripts fit the elastic constants to them, and apply the published formulas.", "caveats": ["The ground state's runs didn't search the filling of the open d or f shell, so a state of lower energy, perhaps with a gap, may have been missed."]}, "values": {"longitudinal_sound_speed_of_a_polycrystal_in_km/s": 3.24, "shear_sound_speed_of_a_polycrystal_in_km/s": 1.93, "Debye_mean_of_the_sound_speeds_in_km/s": 2.06, "highest_sound_speed_in_any_direction_in_km/s": 3.93, "lowest_sound_speed_in_any_direction_in_km/s": 1.5, "acoustic_impedance_of_a_polycrystal_in_MRayl": 22.4, "Debye_temperature_from_the_elastic_constants_in_K": 190, "least_lattice_thermal_conductivity_at_300_K_by_Cahill's_model_in_W/(m_K)": 0.37, "lattice_thermal_conductivity_at_300_K_by_Slack's_formula_in_W/(m_K)": null}, "structure": {"cell": {"a": 6.447}, "sites": [["Eu", "4a", 0, 0, 0], ["Te", "4b", 0.5, 0.5, 0.5]], "relaxed_in": "vdW-DF3-opt2", "starting_structure": "a measured one from the Crystallography Open Database"}, "notes_on_the_results": {"notes": ["Sound, from the elastic constants by VASP's vdW-DF3-opt2: in a polycrystal 3.24 km/s lengthwise and 1.93 in shear, from a bulk modulus of 38.1 GPa, a shear modulus of 25.9 GPa and a density of 6.93 g/cm³. Its acoustic impedance is 22.4 MRayl.", "The three waves' speeds in km/s are 3.93, 1.50 and 1.50 along a. Over all directions they range from 1.50 to 3.93.", "Debye temperature: 190 K, from a mean speed of 2.06 km/s, which is over the single crystal's directions and weights the slowest waves most.", "Cahill's model gives 0.37 W/(m K) at 300 K for the conductivity that its lattice would have as a glass, which is roughly the least that it could have.", "In vdW-DF3-opt2 it is a metal, whose electrons carry and scatter heat, so Slack's estimate is left out."]}, "run_times": {"this_calculation": ["The learned potential PET-OMat, finite-difference Hessian to precondition DFT's relaxation, 3 runs (2 atoms): 1 s each on 4 vCPUs (AMD EPYC), summing to 3 s.", "VASP, vdW-DF3-opt2 relaxation in a fixed cell for the elastic constants, 3 runs (2 atoms, 18×18×18 k-mesh, spin-polarised, 1 step): 2.1 to 15 min each on 16 vCPUs, summing to 32 min.", "Together these used 8.6 vCPU-hours."]}}